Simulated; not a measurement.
{"formula": "SrS", "space_group": "Fm-3m", "property": "point defect", "of": {"defect": "N on S's site"}, "method": {"name": "r²SCAN+rVV10 supercell at one k-point, searched from several starting structures in PBEsol, corrected for its size, and set against HSE06's band edges", "program": "VASP 6.6.1, with our DFT code for the band edges and the permittivity, our DFT code for the search for higher spins, and pydefect 0.10.1 for the correction", "known_error": "Twenty-four acceptors' levels were 0.26 eV from measured ones on average, and mostly too deep; formation energies were 0.5 eV off for Schottky and Frenkel pairs, nearly all in halides, and a like calculation of neutral oxygen vacancies was 0.8 eV off."}, "notes": ["Charges from +3 to −1 were calculated, in a supercell of 54 atoms whose images lie 12.8 Å apart. There, at one mean-value k-point, away from Γ, VASP relaxed 19 defect structures with PBEsol, and then, with r²SCAN+rVV10, the best at each charge that the defect held. A relaxation stops, often at its first step in the second functional, once it is predicted to gain under 4 meV more in the first or 8 meV in the second, and that gain is counted. One that runs out of steps may have up to 50 meV left. The size correction (after Kumagai and Oba) uses a static permittivity of 10.2.", "The remaining notes are on the crystal's structure and ground state.", "The gap in r²SCAN+rVV10 is typically 20 to 30% too narrow, by our tests."], "caution": "Some of these results are doubtful; see the notes after them.", "values": {"host_band_gap_eV": 3.45, "stable_charges": [3, 2, 1, 0, -1], "transition_levels": [{"charges": "+3/+2", "above_valence_band_eV": 0.27, "below_conduction_band_eV": 3.18}, {"charges": "+2/+1", "above_valence_band_eV": 0.61, "below_conduction_band_eV": 2.84}, {"charges": "+1/0", "above_valence_band_eV": 0.73, "below_conduction_band_eV": 2.72}, {"charges": "0/-1", "above_valence_band_eV": 1.84, "below_conduction_band_eV": 1.61}], "formation_energy_with_fermi_level_at_valence_band_top_eV": {"+3": -0.19, "+2": 0.08, "+1": 0.69, "0": 1.41, "-1": 3.25}, "formation_energy_with_fermi_level_in_mid_gap_eV": 1.41, "growth_for_these_energies": {"favours_the_defect": "most", "chemical_potentials_from_elements_at_0_K_eV": {"N": -1.03, "S": -4.41}, "in_equilibrium_with": ["N₂ gas at 1000 K and 1 bar", "solid Sr₂N from the Materials Project"]}, "unpaired_electrons": {"+3": 2, "+2": 1, "+1": 2, "0": 1, "-1": 0}, "capture_of_a_carrier": {"charge_before": -1, "captures": "hole", "zero_phonon_line_eV": 1.84, "relaxation_energy_eV": 0.72, "mean_phonon_energy_meV": 22, "huang_rhys_factor": 32.4, "classical_barrier_to_nonradiative_capture_eV": 0.44, "emission_peak_if_radiative_eV": 1.12, "emission_width_at_300_K_eV": 0.47}}, "structure": {"cell": {"a": 6.016}, "sites": [["Sr", "4a", 0, 0, 0], ["S", "4b", 0.5, 0.5, 0.5]], "relaxed_in": "r²SCAN+rVV10", "starting_structure": "a measured one from the Crystallography Open Database"}, "ground_state": {"method": "r²SCAN+rVV10", "program": "our DFT code", "energy_above_hull_meV_per_atom": 0, "magnetic_order": "none"}, "notes_on_the_results": {"notes": ["Aligned by the mean electrostatic potential, HSE06's valence-band top lies 0.40 eV below r²SCAN+rVV10's, and its conduction-band bottom 0.22 eV above r²SCAN+rVV10's, whose gap is 2.82 eV with the supercell's settings. Unless it is said below, a deep level stays put while those edges move, so its depth changes by that edge's shift.", "At a charge of −1, it has 6 Sr at 2.74 Å, where S had 6 Sr at 3.01 Å. At a charge of 0, with one unpaired electron and 92% of the atoms' spin on one N, it has 6 Sr at 2.86 to 2.90 Å, where S had 6 Sr at 3.01 Å. At a charge of +1, with two unpaired electrons and 91% of the atoms' spin on one N, it has 6 Sr at 3.03 to 3.10 Å, where S had 6 Sr at 3.01 Å. At a charge of +2, with one unpaired electron and 76% of the atoms' spin on one N, it has 1 S at 1.67 Å and 2 Sr at 2.44 Å, where S had 6 Sr at 3.01 Å (of which 4 Sr are now 3.73 to 5.16 Å away), and lies 2.4 Å off the site. At a charge of +3, with two unpaired electrons and 63% of the atoms' spin on one N, it has 1 S at 1.58 Å and 2 Sr at 2.55 Å, where S had 6 Sr at 3.01 Å (of which 4 Sr are now 4.10 to 5.62 Å away), and lies 2.9 Å off the site.", "Where a closed shell's last filled and first empty orbitals lay close in energy and were at least partly localised, our DFT code relaxed it in r²SCAN+rVV10 both without spin and as a triplet. For the charge of +3, where they lay 0.11 eV apart, the triplet was then relaxed in VASP too, and there it lies 0.63 eV lower than the closed shell, and so takes its place. No state with opposed spins and no net moment was sought.", "At a charge of −1 the defect can capture a hole from the valence-band top, which frees 1.84 eV. The atoms then move, by 3.4 amu^½ Å in mass-weighted distance, and give 0.72 eV to phonons, so the emission peaks at 1.12 eV. Of that relaxation, 0.24 eV is the correction for the cell's size, mostly for the ions' polarisation beyond it. The motion and its forces are only those within the cell. By the forces that set off that motion, the phonons' mean energy is 22 meV, and so the Huang–Rhys factor is 32. That makes the band 0.30 eV wide at half its height in the cold, and 0.47 eV at 300 K. The two states' parabolas cross 0.44 eV up, which is the classical barrier to capture without light. Any error in HSE06's gap passes into these energies. Stiff modes rule the phonons' mean energy, so the Huang–Rhys factor is a lower bound. In our tests in GaN, this method's emission peaks were 0.15 to 0.9 eV too low.", "That near the valence-band top, and at so high a charge, (+3/+2) may not lie in the gap at all, given the error of the correction for the cell's size.", "N₂ is taken as no richer than at 1000 K and 1 bar, and all else is at 0 K. With the Fermi level less than 0.06 eV above the valence-band top, or less than 0.19 eV below the conduction-band bottom, its energy is below zero, so it would form until it had pushed the Fermi level back.", "The level (+3/+2) lies inside r²SCAN's own valence band, and would leave the gap if it moved with that edge to HSE06's. The charge +1 is stable by only 0.06 eV, which is within this method's error, so it may not be stable at all. Each charge's spin was chosen at a k-point that splits degenerate levels, and in PBEsol unless another came close there or a triplet was run as above, so a higher one may be the true one. At a charge of +2 and +3 it has moved so far that it is really an interstitial beside a vacancy. Only the nearest neighbours are listed, so longer bonds may be left out. HSE06 often makes so wide a gap too narrow, by a few tenths of an eV or, in the widest, by over 2 eV, so levels may lie further from one edge or both than is given, and one just inside the true gap may be missed. The edges' error also passes into the formation energies of charged states, and of those with a shallow or localised carrier."]}, "run_times": {"this_property": ["Our DFT code, r²SCAN single point, 2 runs (2 atoms): 4 s (9×9×9 k-mesh) and 6 s (6×6×6 k-mesh) on 4 vCPUs (AMD EPYC).", "Our DFT code, r²SCAN single point with band energies, 3 runs (2 atoms): from 4 s (6×6×6 k-mesh, bands at 46 k-points) to 4 s (7×7×7 k-mesh, bands at 4 k-points) on 4 vCPUs (AMD EPYC), summing to 12 s.", "Our DFT code, HSE06 single point (2 atoms, 6×6×6 k-mesh): 4 s on 16 vCPUs (AMD EPYC).", "Our DFT code, r²SCAN DFPT Γ-point phonons, permittivity and Born charges with their ground state (2 atoms, 6×6×6 k-mesh, further k-points of its own for the field's response): 7 s on 4 vCPUs (AMD EPYC).", "pydefect, finite-size charge corrections, 24 runs: 2 to 5 s each on 4 vCPUs, summing to 58 s.", "Our DFT code, r²SCAN+rVV10 relaxation of a supercell's atoms, to compare its spins, 2 runs (54 atoms, 1 k-point): 2.4 min (3 steps) and 6.0 min (spin-polarised, 4 steps) on 4 vCPUs (Intel Xeon).", "Its runs, timed or not, include those on the perfect crystal, and any on an element, but not those behind its hull of competing phases."]}}